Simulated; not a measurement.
{"material": "amorphous Si₀.₈Sr₀.₂O₁.₈ on 3C-SiC", "family": "amorphous insulators on silicon, germanium and other cubic channels", "design": {"channel": "3C-SiC", "host": "Si", "guest": "Sr", "share": 0.2, "nitrogen": 0}, "what": "one periodic stack of amorphous Si₀.₈Sr₀.₂O₁.₈ and 3C-SiC(001), with two interfaces", "formula": "Sr6C60O74Si94", "method": "A stack is periodic, with two abrupt interfaces on 3C-SiC(001), and has no native oxide, interlayer, hydrogen or fixed charge. Both of the channel's faces end in Si. The insulator has just enough extra anions to take the electrons of the faces' cut bonds. The insulator was melted and quenched between the faces by the learned potential PET-MAD, with every mass set to 25 u, under restraints that keep the channel whole, its back bonds free of anions, the anions apart and the film unpolarised. Then r²SCAN relaxed it for up to about eight steps at one k-point, with the channel's inner planes held, and lined up the two sides by the potentials at their atoms. The insulator's edges are medians over 6 cells of the glass alone, which PET-MAD quenched and r²SCAN relaxed. They are from PBE0 with 1/ε∞ of exact exchange, in one snapshot of PET-MAD's zero-point and 300 K vibrations. The channel's edges are HSE06's at r²SCAN's lattice, with the valence edge raised as spin–orbit coupling raises r²SCAN's. The code is our DFT code, but for the channel's lattice and spin–orbit shift and the glass's ε∞, which are VASP's.", "check_against_measurements": {"summary": "This method failed its check, against internal photoemission from one group on 12 channels and photoemission from seven groups on silicon. Between channels, a change in the insulator's conduction edge over the channel's valence edge was 0.68 eV off (root mean square), where 0.5 was allowed and predicting no change gives 0.70. A change of insulator was 0.69 eV off for electrons, against 0.64, and 0.87 for holes, against 0.92. Without silica, both were about twice as far off as predicting no change. Against internal photoemission, the conduction edges of insulators other than silica lay 0.5 eV too low on silicon, on average, and 0.5 eV too high on germanium. Barriers for holes were 0.7 eV too high on average, and Al₂O₃'s and HfO₂'s on silicon 0.9 to 2.3 eV too high. Nine of the alloy channels weren't compared, SiGe among them. The channel's gap, which the barrier for electrons subtracts, is unchecked, as are the density, the permittivity and the bonds.", "properties": {}}, "caveats": ["The potential feels no long-range field, and it sets where the ions near the interface end up, and so the interface's dipole. Melting eight pairs again in r²SCAN moved their mean barriers by up to 0.7 eV, and the standard errors leave that out.", "A stack has a gap if r²SCAN gives it over 0.3 eV at its one k-point. The others are averaged in, and the mean is unsound if they are the majority.", "By our own rule, a cell is partly crystallised if its cations' strongest Bragg peak is over half a perfect crystal's. Glassy ones have 0.15 to 0.4 of it, and some lie between.", "The hybrid's gaps of these glasses can miss those of real films by about 2 eV either way. Silica's is 9.9 eV against a measured 8.9 (Afanas'ev and Stesmans, 2000)."], "against_photoemission": "This very pair wasn't compared. In the check's SiO₂ on 3C-SiC, the insulator's conduction edge over the channel's valence edge is within 0.1 eV of one group's measured value, and the barrier for holes is 1.09 eV above what follows from that group's gap of the insulator. This design may miss by another amount.", "this_stack": {"electron_barrier_ev": 3.907, "hole_barrier_ev": 2.067, "r2scan_gap_at_one_k_point_ev": 2.226}, "mean_of_all_stacks": {"electron_barrier_ev": 3.505, "hole_barrier_ev": 2.468, "percent_with_a_gap": 100.0}, "partly_crystallised": false, "strongest_bragg_peak_of_the_cations": 0.201, "mean_atom_of_the_channel_faces": {"bonds_to_insulator_anions": 2.0, "bonds_to_insulator_cations": 0.0, "bonds_along_the_face": 0.0, "share_with_under_four_bonds": 0.0}, "largest_force_left_ev_angstrom": 0.108, "quench_ps": 13.8, "structure_from_learned_potential": {"lattice_angstrom": [[8.708, 4.354, 0.0], [-4.354, 8.708, 0.0], [0.0, 0.0, 31.922]], "sites_fractional": [["Si", 0.9617, 0.9791, 0.4084], ["Si", 0.3195, 0.1233, 0.4126], ["Si", 0.2254, 0.4253, 0.4133], ["Si", 0.5171, 0.5066, 0.405], ["Si", 0.3911, 0.8001, 0.4073], ["Si", 0.6785, 0.893, 0.4051], ["Si", 0.6009, 0.2003, 0.4032], ["Si", 0.8823, 0.2812, 0.4104], ["Si", 0.8046, 0.6011, 0.407], ["Si", 0.0971, 0.6962, 0.4071], ["C", 0.2514, 0.2613, 0.3779], ["C", 0.3404, 0.958, 0.3779], ["C", 0.4502, 0.6536, 0.3735], ["C", 0.5543, 0.3531, 0.3723], ["C", 0.6444, 0.0471, 0.372], ["C", 0.7461, 0.7467, 0.3733], ["C", 0.857, 0.4436, 0.3772], ["C", 0.944, 0.1411, 0.3756], ["C", 0.0429, 0.8468, 0.375], ["C", 0.1552, 0.5524, 0.374], ["Si", 0.1001, 0.2007, 0.3429], ["Si", 0.1947, 0.9029, 0.3419], ["Si", 0.301, 0.601, 0.3398], ["Si", 0.3994, 0.3029, 0.3404], ["Si", 0.493, 0.9999, 0.3402], ["Si", 0.5986, 0.6998, 0.3394], ["Si", 0.7051, 0.4003, 0.34], ["Si", 0.797, 0.0973, 0.3394], ["Si", 0.8966, 0.7978, 0.3398], ["Si", 0.0046, 0.4973, 0.3416], ["C", 0.15, 0.05, 0.3069], ["C", 0.45, 0.15, 0.3069], ["C", 0.35, 0.45, 0.3069], ["C", 0.65, 0.55, 0.3069], ["C", 0.55, 0.85, 0.3069], ["C", 0.85, 0.95, 0.3069], ["C", 0.75, 0.25, 0.3069], ["C", 0.05, 0.35, 0.3069], ["C", 0.95, 0.65, 0.3069], ["C", 0.25, 0.75, 0.3069], ["Si", 0.0, 0.0, 0.2728], ["Si", 0.3, 0.1, 0.2728], ["Si", 0.2, 0.4, 0.2728], ["Si", 0.5, 0.5, 0.2728], ["Si", 0.4, 0.8, 0.2728], ["Si", 0.7, 0.9, 0.2728], ["Si", 0.6, 0.2, 0.2728], ["Si", 0.9, 0.3, 0.2728], ["Si", 0.8, 0.6, 0.2728], ["Si", 0.1, 0.7, 0.2728], ["C", 0.25, 0.25, 0.2387], ["C", 0.35, 0.95, 0.2387], ["C", 0.45, 0.65, 0.2387], ["C", 0.55, 0.35, 0.2387], ["C", 0.65, 0.05, 0.2387], ["C", 0.75, 0.75, 0.2387], ["C", 0.85, 0.45, 0.2387], ["C", 0.95, 0.15, 0.2387], ["C", 0.05, 0.85, 0.2387], ["C", 0.15, 0.55, 0.2387], ["Si", 0.1, 0.2, 0.2046], ["Si", 0.2, 0.9, 0.2046], ["Si", 0.3, 0.6, 0.2046], ["Si", 0.4, 0.3, 0.2046], ["Si", 0.5, 1.0, 0.2046], ["Si", 0.6, 0.7, 0.2046], ["Si", 0.7, 0.4, 0.2046], ["Si", 0.8, 0.1, 0.2046], ["Si", 0.9, 0.8, 0.2046], ["Si", 1.0, 0.5, 0.2046], ["C", 0.15, 0.05, 0.1705], ["C", 0.45, 0.15, 0.1705], ["C", 0.35, 0.45, 0.1705], ["C", 0.65, 0.55, 0.1705], ["C", 0.55, 0.85, 0.1705], ["C", 0.85, 0.95, 0.1705], ["C", 0.75, 0.25, 0.1705], ["C", 0.05, 0.35, 0.1705], ["C", 0.95, 0.65, 0.1705], ["C", 0.25, 0.75, 0.1705], ["Si", 0.0, 0.0, 0.1364], ["Si", 0.3, 0.1, 0.1364], ["Si", 0.2, 0.4, 0.1364], ["Si", 0.5, 0.5, 0.1364], ["Si", 0.4, 0.8, 0.1364], ["Si", 0.7, 0.9, 0.1364], ["Si", 0.6, 0.2, 0.1364], ["Si", 0.9, 0.3, 0.1364], ["Si", 0.8, 0.6, 0.1364], ["Si", 0.1, 0.7, 0.1364], ["C", 0.25, 0.25, 0.1023], ["C", 0.35, 0.95, 0.1023], ["C", 0.45, 0.65, 0.1023], ["C", 0.55, 0.35, 0.1023], ["C", 0.65, 0.05, 0.1023], ["C", 0.75, 0.75, 0.1023], ["C", 0.85, 0.45, 0.1023], ["C", 0.95, 0.15, 0.1023], ["C", 0.05, 0.85, 0.1023], ["C", 0.15, 0.55, 0.1023], ["Si", 0.0982, 0.202, 0.0686], ["Si", 0.2009, 0.9021, 0.0673], ["Si", 0.3038, 0.6024, 0.0664], ["Si", 0.4001, 0.3011, 0.0687], ["Si", 0.4997, 0.0011, 0.069], ["Si", 0.5961, 0.6982, 0.0665], ["Si", 0.6982, 0.399, 0.0672], ["Si", 0.8011, 0.0985, 0.0685], ["Si", 0.9002, 0.7994, 0.0682], ["Si", 0.9995, 0.5006, 0.0683], ["C", 0.1474, 0.0547, 0.0342], ["C", 0.4492, 0.1511, 0.035], ["C", 0.3504, 0.4482, 0.0331], ["C", 0.642, 0.5459, 0.0297], ["C", 0.5496, 0.8541, 0.0341], ["C", 0.8512, 0.9493, 0.0339], ["C", 0.7512, 0.2464, 0.0341], ["C", 0.048, 0.3511, 0.034], ["C", 0.9502, 0.6497, 0.0338], ["C", 0.2572, 0.7549, 0.0298], ["Si", 0.9998, 0.0014, 0.0002], ["Si", 0.2932, 0.1186, 0.0017], ["Si", 0.1957, 0.406, 0.0008], ["Si", 0.4957, 0.4661, 0.9941], ["Si", 0.4026, 0.8399, 0.9963], ["Si", 0.703, 0.8949, 0.0009], ["Si", 0.6041, 0.1849, 0.0016], ["Si", 0.8995, 0.2986, 0.0004], ["Si", 0.8005, 0.597, 0.0001], ["Si", 0.0991, 0.7029, 0.9998], ["O", 0.4575, 0.8589, 0.582], ["O", 0.707, 0.1019, 0.853], ["Si", 0.3934, 0.1622, 0.6845], ["Si", 0.8363, 0.5739, 0.6926], ["Si", 0.1182, 0.1874, 0.6459], ["O", 0.2457, 0.2611, 0.9762], ["O", 0.2938, 0.4576, 0.6006], ["Sr", 0.7578, 0.1564, 0.5303], ["O", 0.659, 0.5523, 0.4308], ["O", 0.8879, 0.4458, 0.7219], ["O", 0.1089, 0.6684, 0.765], ["O", 0.0647, 0.1095, 0.8281], ["O", 0.4093, 0.9054, 0.882], ["O", 0.0517, 0.1458, 0.5201], ["O", 0.5005, 0.2513, 0.5869], ["O", 0.6117, 0.2577, 0.7895], ["Si", 0.1673, 0.1575, 0.5576], ["O", 0.9492, 0.15, 0.9762], ["O", 0.8562, 0.5348, 0.6411], ["O", 0.2791, 0.2703, 0.542], ["Sr", 0.2603, 0.5841, 0.5071], ["O", 0.3239, 0.4609, 0.8755], ["O", 0.1748, 0.8577, 0.8374], ["Si", 0.5973, 0.559, 0.5593], ["O", 0.6082, 0.9074, 0.739], ["O", 0.755, 0.7478, 0.9772], ["O", 0.6277, 0.9648, 0.517], ["O", 0.9476, 0.6561, 0.431], ["O", 0.7308, 0.1156, 0.5995], ["O", 0.3387, 0.9823, 0.9752], ["Si", 0.2997, 0.8562, 0.5611], ["O", 0.3239, 0.0198, 0.704], ["O", 0.5099, 0.656, 0.886], ["Si", 0.3742, 0.5801, 0.9058], ["O", 0.8654, 0.8065, 0.7619], ["Si", 0.3824, 0.3588, 0.5732], ["Si", 0.0067, 0.7682, 0.7394], ["O", 0.6803, 0.6067, 0.7004], ["O", 0.1049, 0.3839, 0.8329], ["O", 0.139, 0.4542, 0.4541], ["O", 0.7977, 0.0621, 0.7772], ["O", 0.4722, 0.1546, 0.4314], ["O", 0.61, 0.6951, 0.5315], ["O", 0.2513, 0.8072, 0.6595], ["O", 0.7316, 0.245, 0.4319], ["O", 0.8643, 0.2908, 0.8173], ["O", 0.2391, 0.1552, 0.4566], ["Si", 0.2504, 0.8535, 0.8842], ["O", 0.4201, 0.5272, 0.9523], ["O", 0.0473, 0.8515, 0.9769], ["O", 0.7334, 0.4556, 0.5662], ["Si", 0.6123, 0.1943, 0.6221], ["O", 0.1437, 0.5515, 0.9767], ["Si", 0.5246, 0.8099, 0.9054], ["Sr", 0.5049, 0.7879, 0.6813], ["O", 0.0287, 0.2873, 0.675], ["O", 0.255, 0.703, 0.9069], ["O", 0.0936, 0.0285, 0.6564], ["O", 0.0485, 0.9951, 0.451], ["O", 0.2332, 0.0087, 0.5644], ["O", 0.4703, 0.4674, 0.5404], ["O", 0.9076, 0.9158, 0.86], ["O", 0.8137, 0.9411, 0.4309], ["O", 0.3757, 0.8301, 0.5131], ["Si", 0.0332, 0.3622, 0.7207], ["O", 0.4284, 0.2617, 0.7212], ["O", 0.558, 0.3207, 0.9744], ["O", 0.1626, 0.4669, 0.7173], ["O", 0.958, 0.6906, 0.6955], ["O", 0.4843, 0.7878, 0.9546], ["Si", 0.0615, 0.9722, 0.8554], ["O", 0.0529, 0.2601, 0.7596], ["O", 0.096, 0.8999, 0.7261], ["O", 0.5377, 0.8453, 0.4306], ["Si", 0.1911, 0.9311, 0.6856], ["O", 0.6734, 0.8759, 0.8993], ["Sr", 0.5456, 0.4551, 0.7508], ["Si", 0.2404, 0.5736, 0.751], ["O", 0.1421, 0.9716, 0.9014], ["O", 0.8504, 0.4476, 0.9762], ["Si", 0.0246, 0.2604, 0.8105], ["Si", 0.7401, 0.1842, 0.8088], ["Sr", 0.1458, 0.6052, 0.6358], ["O", 0.3069, 0.4971, 0.7921], ["O", 0.5936, 0.5888, 0.6105], ["Si", 0.7192, 0.4748, 0.619], ["O", 0.3674, 0.6354, 0.7262], ["O", 0.2811, 0.218, 0.6503], ["O", 0.3331, 0.2447, 0.8233], ["O", 0.1958, 0.7327, 0.5669], ["Si", 0.0812, 0.1448, 0.4706], ["Si", 0.2731, 0.3902, 0.8318], ["Si", 0.7437, 0.9405, 0.858], ["O", 0.2455, 0.7447, 0.4319], ["Si", 0.5344, 0.8484, 0.5345], ["O", 0.9728, 0.2568, 0.4527], ["Si", 0.7336, 0.9076, 0.7704], ["Sr", 0.4304, 0.0844, 0.7814], ["O", 0.0792, 0.2127, 0.5969], ["O", 0.6787, 0.8617, 0.8176], ["O", 0.5256, 0.1093, 0.657], ["O", 0.6684, 0.3401, 0.6432], ["O", 0.3842, 0.4626, 0.4328], ["O", 0.6523, 0.041, 0.9768]]}, "structure_after_r2scan": {"lattice_angstrom": [[8.708, 4.354, 0.0], [-4.354, 8.708, 0.0], [0.0, 0.0, 31.922]], "sites_fractional": [["Si", 0.9631, 0.9796, 0.4102], ["Si", 0.3214, 0.1216, 0.4126], ["Si", 0.2273, 0.4228, 0.414], ["Si", 0.5189, 0.5066, 0.4057], ["Si", 0.3927, 0.7996, 0.4078], ["Si", 0.68, 0.8927, 0.4056], ["Si", 0.6017, 0.2001, 0.404], ["Si", 0.8829, 0.2809, 0.4118], ["Si", 0.8058, 0.6005, 0.4077], ["Si", 0.0983, 0.6966, 0.4079], ["C", 0.253, 0.2603, 0.3782], ["C", 0.3418, 0.9574, 0.3782], ["C", 0.4511, 0.6529, 0.3739], ["C", 0.5548, 0.353, 0.3728], ["C", 0.6457, 0.0473, 0.3725], ["C", 0.7472, 0.7462, 0.3737], ["C", 0.8574, 0.4426, 0.3779], ["C", 0.9453, 0.1414, 0.3767], ["C", 0.044, 0.8479, 0.376], ["C", 0.156, 0.5515, 0.3751], ["Si", 0.1007, 0.2005, 0.3433], ["Si", 0.1955, 0.903, 0.3423], ["Si", 0.3014, 0.6007, 0.3403], ["Si", 0.4001, 0.303, 0.3407], ["Si", 0.4943, 0.0002, 0.3406], ["Si", 0.5993, 0.6998, 0.3398], ["Si", 0.7053, 0.3999, 0.3404], ["Si", 0.7983, 0.0975, 0.34], ["Si", 0.8975, 0.7983, 0.3404], ["Si", 0.0049, 0.4971, 0.3421], ["C", 0.15, 0.05, 0.3069], ["C", 0.45, 0.15, 0.3069], ["C", 0.35, 0.45, 0.3069], ["C", 0.65, 0.55, 0.3069], ["C", 0.55, 0.85, 0.3069], ["C", 0.85, 0.95, 0.3069], ["C", 0.75, 0.25, 0.3069], ["C", 0.05, 0.35, 0.3069], ["C", 0.95, 0.65, 0.3069], ["C", 0.25, 0.75, 0.3069], ["Si", 0.0, 0.0, 0.2728], ["Si", 0.3, 0.1, 0.2728], ["Si", 0.2, 0.4, 0.2728], ["Si", 0.5, 0.5, 0.2728], ["Si", 0.4, 0.8, 0.2728], ["Si", 0.7, 0.9, 0.2728], ["Si", 0.6, 0.2, 0.2728], ["Si", 0.9, 0.3, 0.2728], ["Si", 0.8, 0.6, 0.2728], ["Si", 0.1, 0.7, 0.2728], ["C", 0.25, 0.25, 0.2387], ["C", 0.35, 0.95, 0.2387], ["C", 0.45, 0.65, 0.2387], ["C", 0.55, 0.35, 0.2387], ["C", 0.65, 0.05, 0.2387], ["C", 0.75, 0.75, 0.2387], ["C", 0.85, 0.45, 0.2387], ["C", 0.95, 0.15, 0.2387], ["C", 0.05, 0.85, 0.2387], ["C", 0.15, 0.55, 0.2387], ["Si", 0.1, 0.2, 0.2046], ["Si", 0.2, 0.9, 0.2046], ["Si", 0.3, 0.6, 0.2046], ["Si", 0.4, 0.3, 0.2046], ["Si", 0.5, 1.0, 0.2046], ["Si", 0.6, 0.7, 0.2046], ["Si", 0.7, 0.4, 0.2046], ["Si", 0.8, 0.1, 0.2046], ["Si", 0.9, 0.8, 0.2046], ["Si", 1.0, 0.5, 0.2046], ["C", 0.15, 0.05, 0.1705], ["C", 0.45, 0.15, 0.1705], ["C", 0.35, 0.45, 0.1705], ["C", 0.65, 0.55, 0.1705], ["C", 0.55, 0.85, 0.1705], ["C", 0.85, 0.95, 0.1705], ["C", 0.75, 0.25, 0.1705], ["C", 0.05, 0.35, 0.1705], ["C", 0.95, 0.65, 0.1705], ["C", 0.25, 0.75, 0.1705], ["Si", 0.0, 0.0, 0.1364], ["Si", 0.3, 0.1, 0.1364], ["Si", 0.2, 0.4, 0.1364], ["Si", 0.5, 0.5, 0.1364], ["Si", 0.4, 0.8, 0.1364], ["Si", 0.7, 0.9, 0.1364], ["Si", 0.6, 0.2, 0.1364], ["Si", 0.9, 0.3, 0.1364], ["Si", 0.8, 0.6, 0.1364], ["Si", 0.1, 0.7, 0.1364], ["C", 0.25, 0.25, 0.1023], ["C", 0.35, 0.95, 0.1023], ["C", 0.45, 0.65, 0.1023], ["C", 0.55, 0.35, 0.1023], ["C", 0.65, 0.05, 0.1023], ["C", 0.75, 0.75, 0.1023], ["C", 0.85, 0.45, 0.1023], ["C", 0.95, 0.15, 0.1023], ["C", 0.05, 0.85, 0.1023], ["C", 0.15, 0.55, 0.1023], ["Si", 0.0985, 0.2018, 0.0687], ["Si", 0.2014, 0.9017, 0.0673], ["Si", 0.3039, 0.6021, 0.0665], ["Si", 0.4003, 0.3005, 0.0689], ["Si", 0.4996, 0.0001, 0.069], ["Si", 0.5964, 0.6978, 0.0667], ["Si", 0.6985, 0.3985, 0.0674], ["Si", 0.8014, 0.0982, 0.0686], ["Si", 0.9004, 0.7991, 0.0683], ["Si", 0.9999, 0.5004, 0.0684], ["C", 0.1477, 0.0543, 0.0349], ["C", 0.4498, 0.1505, 0.0358], ["C", 0.3511, 0.4477, 0.0339], ["C", 0.6425, 0.5451, 0.0308], ["C", 0.5493, 0.8525, 0.0344], ["C", 0.8514, 0.9489, 0.0346], ["C", 0.7518, 0.246, 0.0349], ["C", 0.0486, 0.351, 0.0346], ["C", 0.9504, 0.6494, 0.0345], ["C", 0.2578, 0.7544, 0.0304], ["Si", 0.0, 0.0012, 0.0013], ["Si", 0.2943, 0.1173, 0.0028], ["Si", 0.1969, 0.4056, 0.0017], ["Si", 0.4978, 0.4648, 0.9959], ["Si", 0.403, 0.8374, 0.9966], ["Si", 0.7031, 0.8944, 0.0019], ["Si", 0.6047, 0.1842, 0.0028], ["Si", 0.8999, 0.2982, 0.0013], ["Si", 0.8006, 0.5958, 0.0012], ["Si", 0.0996, 0.7027, 0.0008], ["O", 0.4712, 0.8522, 0.5821], ["O", 0.7494, 0.0871, 0.8597], ["Si", 0.4355, 0.13, 0.6868], ["Si", 0.8708, 0.5499, 0.6975], ["Si", 0.1579, 0.1563, 0.6494], ["O", 0.2464, 0.26, 0.9778], ["O", 0.3182, 0.4343, 0.6084], ["Sr", 0.7692, 0.148, 0.5272], ["O", 0.6603, 0.5528, 0.4318], ["O", 0.9256, 0.4182, 0.7242], ["O", 0.1437, 0.6407, 0.7699], ["O", 0.0623, 0.098, 0.8369], ["O", 0.432, 0.8795, 0.8768], ["O", 0.0678, 0.1545, 0.5222], ["O", 0.527, 0.2398, 0.5901], ["O", 0.6246, 0.2337, 0.8], ["Si", 0.1891, 0.1455, 0.558], ["O", 0.9496, 0.1497, 0.9778], ["O", 0.8855, 0.5192, 0.6454], ["O", 0.3043, 0.2599, 0.5454], ["Sr", 0.2801, 0.5645, 0.5061], ["O", 0.3636, 0.4252, 0.8779], ["O", 0.1886, 0.8485, 0.8346], ["Si", 0.6197, 0.5501, 0.5653], ["O", 0.649, 0.8795, 0.7423], ["O", 0.7537, 0.746, 0.9791], ["O", 0.6434, 0.9527, 0.5179], ["O", 0.9495, 0.6533, 0.4317], ["O", 0.7643, 0.1115, 0.5974], ["O", 0.3404, 0.9813, 0.9769], ["Si", 0.3179, 0.8402, 0.5591], ["O", 0.3698, 0.9832, 0.7049], ["O", 0.5381, 0.636, 0.8899], ["Si", 0.3972, 0.5581, 0.9048], ["O", 0.9112, 0.7992, 0.7698], ["Si", 0.4059, 0.3456, 0.5779], ["Si", 0.045, 0.7473, 0.7451], ["O", 0.7154, 0.579, 0.707], ["O", 0.129, 0.3647, 0.8397], ["O", 0.145, 0.441, 0.4561], ["O", 0.8206, 0.0511, 0.7816], ["O", 0.4732, 0.1544, 0.4322], ["O", 0.6374, 0.6857, 0.5379], ["O", 0.2847, 0.7655, 0.6654], ["O", 0.7315, 0.2449, 0.4331], ["O", 0.8826, 0.2861, 0.8186], ["O", 0.241, 0.1489, 0.4569], ["Si", 0.2729, 0.829, 0.8793], ["O", 0.4227, 0.5248, 0.9543], ["O", 0.0474, 0.8513, 0.9785], ["O", 0.7572, 0.4478, 0.5708], ["Si", 0.6456, 0.1804, 0.6227], ["O", 0.1453, 0.5519, 0.9783], ["Si", 0.5407, 0.7942, 0.9064], ["Sr", 0.5377, 0.7518, 0.6871], ["O", 0.0672, 0.2473, 0.681], ["O", 0.2748, 0.6745, 0.8989], ["O", 0.1382, 0.9948, 0.6584], ["O", 0.0438, 0.9966, 0.4543], ["O", 0.2474, 0.9916, 0.5585], ["O", 0.49, 0.4617, 0.5468], ["O", 0.932, 0.8859, 0.869], ["O", 0.8143, 0.9393, 0.432], ["O", 0.3993, 0.805, 0.513], ["Si", 0.0699, 0.3333, 0.7245], ["O", 0.4683, 0.2227, 0.7256], ["O", 0.5596, 0.32, 0.9763], ["O", 0.1986, 0.4387, 0.7213], ["O", 0.9876, 0.6702, 0.7022], ["O", 0.481, 0.7862, 0.954], ["Si", 0.079, 0.9537, 0.8591], ["O", 0.0834, 0.2396, 0.7657], ["O", 0.1397, 0.8745, 0.7306], ["O", 0.5394, 0.8448, 0.431], ["Si", 0.2318, 0.8979, 0.6888], ["O", 0.6885, 0.8641, 0.9036], ["Sr", 0.5787, 0.421, 0.7541], ["Si", 0.2737, 0.5438, 0.7556], ["O", 0.1725, 0.9422, 0.9023], ["O", 0.8506, 0.447, 0.9779], ["Si", 0.0433, 0.2475, 0.8157], ["Si", 0.764, 0.1693, 0.8146], ["Sr", 0.1606, 0.5909, 0.6338], ["O", 0.3345, 0.4587, 0.796], ["O", 0.6194, 0.5758, 0.6171], ["Si", 0.7463, 0.461, 0.6235], ["O", 0.4063, 0.6082, 0.7348], ["O", 0.3192, 0.1896, 0.6549], ["O", 0.3398, 0.2025, 0.8278], ["O", 0.2171, 0.7156, 0.5675], ["Si", 0.0843, 0.1472, 0.472], ["Si", 0.2974, 0.3549, 0.8357], ["Si", 0.7713, 0.9232, 0.8635], ["O", 0.2473, 0.7441, 0.4329], ["Si", 0.5541, 0.8346, 0.5359], ["O", 0.9693, 0.2552, 0.4553], ["Si", 0.7702, 0.8915, 0.7748], ["Sr", 0.4573, 0.0535, 0.7854], ["O", 0.1145, 0.1871, 0.6013], ["O", 0.71, 0.8491, 0.8219], ["O", 0.5674, 0.0883, 0.6579], ["O", 0.6988, 0.3234, 0.6466], ["O", 0.3866, 0.4634, 0.434], ["O", 0.6526, 0.0407, 0.9784]]}, "definitions": "The barrier for holes is the channel's valence edge less the insulator's, and that for electrons is the insulator's conduction edge less the channel's. By our own rule, the glass's valence edge passes over one filled level for every 20 anions, which in oxides usually puts it 0.2 to 0.7 eV under the highest, and with nitrogen can put it further. Its conduction edge passes over up to as many empty levels that are spread over fewer than ten atoms.", "run_times": ["r²SCAN and HSE06 on the channel's crystal in our DFT code (8 atoms): 9 s on 16 vCPUs (AMD EPYC).", "melt, quench and vibrations of the glass with PET-MAD, 6 runs (112 atoms): 2,653 to 2,902 s each on 4 vCPUs (AMD EPYC).", "r²SCAN relaxation of the glass in our DFT code, 6 runs (112 atoms): 242 to 534 s each on 16 vCPUs (AMD EPYC, Intel Xeon).", "levels of the glass in our DFT code, once with HSE06 and twice with dielectric-dependent PBE0, 6 runs (112 atoms): 227 to 497 s each on 16 vCPUs (AMD EPYC, Intel Xeon).", "melt and quench of the insulator on the channel with PET-MAD, 10 runs (234 atoms): 713 to 1,819 s each on 16 vCPUs (AMD EPYC, Intel Xeon).", "r²SCAN relaxation of the stack in our DFT code, 10 runs (234 atoms): 74 to 204 s each on 16 vCPUs (AMD EPYC, Intel Xeon)."]}